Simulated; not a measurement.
{"formula": "Sr2ZnSi2O7", "space_group": "P-42_1m", "property": "point defect", "of": {"defect": "Li on Sr's site"}, "method": {"name": "HSE06 supercell at one k-point, with the atoms held where r²SCAN left them after a search in PBEsol, and corrected for its size", "program": "VASP 6.6.1, with our DFT code for the band gap and the permittivities, and pydefect 0.10.1 for the correction", "known_error": "Only two deep acceptors' levels were checked, which were 0.06 and 0.13 eV deeper than measured; it binds localised holes less deeply than our study in r²SCAN, by up to 2 eV in the widest gaps."}, "notes": ["Charges from +1 to −1 were calculated, in a supercell of 48 atoms whose images lie 9.5 Å apart. There, at one mean-value k-point, away from Γ, VASP relaxed nine defect structures with PBEsol, and then, with r²SCAN, the best at each charge that the defect held. A relaxation stops, often at its first step in the second functional, once it is predicted to gain under 4 meV more in the first or 8 meV in the second, and that gain is counted. One that runs out of steps may have up to 50 meV left. The size correction (after Kumagai and Oba) uses a static permittivity of 6.9 to 8.8 by axis.", "Only the nearest neighbours are listed, so longer bonds may be left out.", "The remaining notes are on the crystal's structure and ground state.", "The gap in r²SCAN is typically 20 to 30% too narrow, by our tests."], "caution": "Some of these results are doubtful; see the notes after them.", "structure": {"cell": {"a": 8.002, "c": 5.169}, "sites": [["Sr", "4e", 0.1655, 0.6655, 0.4931], ["Zn", "2a", 0, 0, 0], ["Si", "4e", 0.3613, 0.8613, 0.0529], ["O", "2c", 0, 0.5, 0.8393], ["O", "4e", 0.3603, 0.8603, 0.7432], ["O", "8f", 0.0799, 0.1903, 0.8012]], "relaxed_in": "r²SCAN", "starting_structure": "a calculated one from the Materials Project"}, "values": {"host_band_gap_eV": 5.81, "stable_charges": [0, -1], "further_charges_may_be_stable": true, "transition_levels": [{"charges": "0/-1", "above_valence_band_eV": null, "below_conduction_band_eV": null}]}, "ground_state": {"method": "r²SCAN", "program": "our DFT code", "energy_above_hull_meV_per_atom": 0, "magnetic_order": "none"}, "notes_on_the_results": {"notes": ["VASP then ran HSE06 on two of the defect's structures and on the perfect cell, with the atoms held. Those are the states that were stable in r²SCAN or might become so, and the hybrid hasn't tested any other charge. The valence-band top is the perfect cell's highest level, moved by r²SCAN's step from its k-point to the true top, and the gap of 5.8 eV is HSE06's by our DFT code.", "As the Fermi level rises through the gap, the defect's charge goes from 0 to −1. (0/−1) isn't settled: at a charge of 0, the study in r²SCAN, with self-interaction taken out, traps its hole, and the hybrid binds it less than that study does, and by under 0.6 eV if at all, on a structure from that study. It isn't known whether the defect can turn positive.", "Counting from the valence-band top, the study from r²SCAN's energies, in the same gap, has (0/−1) at 1.23 eV. That study's energy at a charge of 0 isn't plain r²SCAN's, whose self-interaction tends to spread a carrier. The trapped hole's energy is taken from its orbital, as calculated in the same structure without that carrier.", "At a charge of −1, it has 3 O at 1.90 to 2.09 Å, where Sr had 8 O at 2.55 to 2.78 Å (of which 5 O are now 3.08 to 3.61 Å away), and lies 0.8 Å off the site.", "With self-interaction taken out, the study in r²SCAN traps a hole 1.23 eV from the valence-band top, at a charge of 0. Methods can differ by half an eV or more on such a carrier, even on one structure.", "These further numbers aren't settled. A state at a charge of 0 isn't counted, since a carrier is bound less than in r²SCAN with its self-interaction taken out. If it is counted, then by HSE06's own states, at 0 and −1, (0/−1) lies 0.47 eV above the valence-band top.", "No starting structure put a second hole into the first one's distortion, so a state with two may lie lower than any here, which would deepen its level or add one.", "HSE06 often makes so wide a gap too narrow, by a few tenths of an eV or, in the widest, by over 2 eV, so levels may lie further from one edge or both than is given, and one just inside the true gap may be missed."]}, "run_times": {"this_property": ["Our DFT code, r²SCAN single point (24 atoms, 24 k-points): 7 s on 4 vCPUs (AMD EPYC 9R45).", "Our DFT code, HSE06 single point (24 atoms, 16 k-points): 37 s on 16 vCPUs (Intel Xeon).", "Our DFT code, r²SCAN single point with band energies (24 atoms, 54 k-points, bands at 4 k-points): 20 s on 4 vCPUs (Intel Xeon).", "Our DFT code, r²SCAN DFPT Γ-point phonons, permittivity and Born charges with their ground state (24 atoms, 24 k-points, further k-points of its own for the field's response): 2.5 min on 4 vCPUs (Intel Xeon 6975P-C).", "pydefect, finite-size charge corrections, 17 runs: 1 to 3 s each on 4 vCPUs (AMD EPYC), summing to 34 s.", "Its runs, timed or not, include those on the perfect crystal, and the semilocal search for the defect's structures."]}}